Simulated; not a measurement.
{"formula": "BaMg3Cu", "space_group": "Pm-3m", "property": "electric field gradients and quadrupole couplings", "method": {"name": "r²SCAN", "program": "dft", "known_error": "In our tests on 74 crystals, none a known magnet or with a U, 83 quadrupole couplings lay typically 10% from the measured ones, but small ones can be far off, and in four salts with nearly degenerate d orbitals Fe's Mössbauer splittings were mostly 1.6 to 3 times too large."}, "notes": ["The gradients are for atoms at rest. Vzz is the tensor's principal value of largest size. A coupling is the size of eQVzz/h, for the isotope's tabulated quadrupole moment Q (Stone, IAEA, INDC(NDS)-0833, 2021).", "The gradients are those of the magnetic state, whose order, uneven filling of the orbitals or slight distortion can give a site a gradient or an asymmetry that the structure's symmetry forbids. Where it makes a site's atoms differ, the largest is given. An NQR line leaves out the hyperfine field of that order, which would split it.", "The remaining notes are on the crystal's structure and ground state.", "r²SCAN can give a metal moments that are too large, or that the real one lacks, and can choose the wrong order."], "values": {"sites": {"Ba": {"Vzz_1e21_V_per_m2": 0.0}, "Mg": {"Vzz_1e21_V_per_m2": -2.88, "asymmetry": 0.0, "Vzz_axis": "along ⟨100⟩ (towards a neighbouring Cu)", "isotope": "25Mg", "quadrupole_coupling_size_MHz": 13.9, "highest_NQR_line_MHz": 4.16}, "Cu": {"Vzz_1e21_V_per_m2": 0.0}}}, "structure": {"cell": {"a": 5.128}, "sites": [["Ba", "1a", 0, 0, 0], ["Mg", "3c", 0, 0.5, 0.5], ["Cu", "1b", 0.5, 0.5, 0.5]], "relaxed_in": "r²SCAN", "starting_structure": "a calculated one from the Alexandria database"}, "ground_state": {"method": "r²SCAN", "program": "dft", "energy_above_hull_meV_per_atom": 70, "magnetic_order": "ferromagnetic"}, "notes_on_the_results": {"notes": ["Among the atoms of Mg, Vzz lies along 3 different directions."]}, "run_times": {"this_property": ["r²SCAN single point with electric field gradients (5 atoms, 3,456 k-points, spin-polarised): 23 s on 16 vCPUs (AMD EPYC).", "r²SCAN single point with electric field gradients (5 atoms, 1,372 k-points, spin-polarised): 31 s on 4 vCPUs (AMD EPYC).", "Together these used 8.2 vCPU-minutes."]}}